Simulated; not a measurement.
{"material": "amorphous Ge₂₆Sb₁₇Se₅₇", "family": "selector and phase-change alloys", "design": {"base": "Se", "second": "Ge", "second_percent": 26, "third": "Sb", "third_percent": 17, "fourth": null, "fourth_percent": 0}, "nominal_atomic_percent": {"Ge": 26.0, "Sb": 17.0, "Se": 57.0}, "method": "A learned potential (a NEP) cooled 6 melts of about 100 atoms (starting temperature 1200 K) at 0.7 K/ps, under 0.3 GPa, and another, PET-MAD, annealed them. r²SCAN+rVV10 then relaxed each glass's atoms and volume at 0 K. The melts were cooled under a load, which was chosen to bring six trial glasses near their measured densities. So fast a quench leaves more disorder than a real glass has, and the composition may really crystallise or unmix. VASP then calculated the cells in r²SCAN+rVV10 at one k-point, without spin. A cell counts as relaxed if no force is over 0.15 eV/Å. A learned potential proposes how the ions follow a strain or a field, and directions in which it slides are pinned. That can leave one cell's modulus a fifth too high. The moduli are Voigt's averages, an upper bound. Neighbours are counted within 0.4 Å of the sum of their covalent radii but not across four-membered rings, and their means are over the atoms. The mean bond length averages each kind of bond's median. The formation energy is from the elements' crystals and molecules, whose runs had their own cutoff and k-meshes, with no correction. The electrons' responses are plain r²SCAN's. The spectrum is of independent electrons on a finer mesh, with the empty bands raised by HSE06's shift. Tauc's line is fitted where α is 100,000 to 400,000 per cm. The index is at 1550 nm, from that spectrum alone. The index leaves out the defects' absorption, below the Tauc gap or under 0.25 eV in r²SCAN. A nearly gapless cell's index can be a fifth from the others'.", "check_against_measurements": {"summary": "Against measurements on chalcogenide films and glasses, this method's mean error, and its root-mean-square error in a change, were: density 3% low and 4% (32 cases, and 1 with no value); Young's modulus 14% low and 20% (32 cases); index 7% high and 11% (18 cases); dielectric constant κ 4% high and 24% (8 cases, and 2 with no value); Tauc gap 22% low and 29% (27 cases). Over amorphous materials of all sorts, they were 1% high and 2% for 50 bond lengths, and 1% high and 13% for 53 coordination numbers. Between like materials the Tauc gap did no better than predicting no change. There were too few cases to judge dielectric constant κ. No formation energy or thermal conductivity was compared.", "properties": {"density": {"bar": "met", "least_change_taken_as_resolved": "10%"}, "Young's modulus": {"bar": "missed, with an error in a change of 20%, against a bar of 13% and 44% for predicting no change", "least_change_taken_as_resolved": "22%"}, "refractive index": {"bar": "missed, with an error in a change of 11%, against a bar of 3.5% and 22% for predicting no change", "least_change_taken_as_resolved": "13%"}, "mean bond length": {"bar": "missed, with an error in a change of 2.7% among films, against a bar of 2% and 22% for predicting no change", "least_change_taken_as_resolved": "4%"}, "mean coordination number": {"bar": "missed, with an error in a change of 13% (15% among films), against a bar of 10% and 69% for predicting no change", "least_change_taken_as_resolved": "17%"}}, "failed": {"Tauc gap, between like materials": "an error in a change of 29%, against a bar of 9% and 24% for predicting no change"}}, "remarks": ["Tauc's line is fitted to the cells' mean r²SCAN spectrum of independent electrons, raised by that much, where α is 100,000 to 400,000 cm⁻¹."], "density_g_per_cm3": {"mean": 4.813, "standard_error": 0.032, "cells": 6}, "youngs_modulus_gpa": {"mean": 21.479, "standard_error": 1.292, "cells": 6}, "refractive_index": {"mean": 3.086, "standard_error": 0.023, "cells": 4}, "static_dielectric_constant": {"mean": 17.287, "standard_error": 0.932, "cells": 4}, "tauc_gap_ev": {"mean": 1.312, "standard_error": 0.044, "cells": 4}, "mean_coordination": {"mean": 2.707, "standard_error": 0.015, "cells": 6}, "mean_bond_length_angstrom": {"mean": 2.507, "standard_error": 0.005, "cells": 6}, "formation_energy_ev_per_atom": {"mean": -0.164, "standard_error": 0.003, "cells": 6}, "reuss_lower_bound_on_youngs_modulus_gpa": 19.498, "neighbours": {"Ge": {"Ge": {"number": 0.244, "median_distance_angstrom": 2.512}, "Sb": {"number": 0.186, "median_distance_angstrom": 2.711}, "Se": {"number": 3.154, "median_distance_angstrom": 2.414}}, "Sb": {"Ge": {"number": 0.284, "median_distance_angstrom": 2.711}, "Sb": {"number": 0.235, "median_distance_angstrom": 2.955}, "Se": {"number": 2.549, "median_distance_angstrom": 2.637}}, "Se": {"Ge": {"number": 1.439, "median_distance_angstrom": 2.414}, "Sb": {"number": 0.76, "median_distance_angstrom": 2.637}}}, "spectrum": {"note": "Near and below the gap it includes the defect states that so fast a quench leaves.", "photon_energy_ev": [0.3, 0.8, 1.3, 1.8, 2.3, 2.8, 3.3, 3.8, 4.3], "epsilon_2": [0.0, 0.002, 1.116, 2.612, 5.661, 8.528, 10.024, 10.581, 10.792]}, "notes_on_the_results": {"remarks": ["HSE06's highest filled and lowest empty levels at Γ, which may be a defect's, lie 1.28, 1.18, 0.93, 1.08 eV apart in the cells. It puts the six levels on each side of the gap 0.41 eV further apart, on average, than r²SCAN does.", "The cells' own indices are 3.117, 3.125, 3.074, 3.026, and those cells' mean density is 4.790 g/cm³."]}, "run_times": ["melt and quench on a learned NEP in LAMMPS, and an anneal on PET-MAD-S 1.6, 6 runs (96 to 104 atoms): 801 to 1,024 s each on 4 vCPUs (AMD EPYC, Intel Xeon).", "r²SCAN+rVV10 relaxation in VASP, 6 runs (96 to 104 atoms): 418 to 2,261 s each on 16 vCPUs (AMD EPYC, Intel Xeon).", "r²SCAN response to a field in VASP, 4 runs (96 to 104 atoms): 1,197 to 3,010 s each on 16 vCPUs (AMD EPYC, Intel Xeon).", "r²SCAN+rVV10 force constants in VASP, 4 runs (96 to 104 atoms): 426 to 805 s each on 16 vCPUs (AMD EPYC, Intel Xeon).", "r²SCAN+rVV10 elastic constants in VASP, 6 runs (96 to 104 atoms): 668 to 1,481 s each on 16 vCPUs (AMD EPYC).", "HSE06 levels in VASP, 4 runs (96 to 104 atoms): 176 to 365 s each on 16 vCPUs (AMD EPYC, Intel Xeon).", "r²SCAN optical spectrum in VASP, 4 runs (96 to 104 atoms): 462 to 840 s each on 16 vCPUs (AMD EPYC)."]}